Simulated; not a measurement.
{"formula": "NpSbS", "space_group": "P4/nmm", "property": "band gap", "method": {"name": "HSE06, without phonons or spin–orbit coupling", "program": "dft", "known_error": "In our tests HSE06 left no gap in two magnets that are measured to have one of about 1 eV or more."}, "notes": ["The calculation keeps the crystal's symmetry, so it could miss a gap that needs orbitals or charges to order, or atoms to pair.", "The remaining notes are on the crystal's structure and ground state.", "A partly filled 5f shell has several states in r²SCAN, and a calculation can end in one that is up to 0.1 eV per atom above the lowest, with another gap and another ranking of the magnetic orders.", "The ground state's moments on neptunium are the spins alone, without the orbital moments that spin–orbit coupling brings. The real moments on neptunium, and their order, may be quite different, or they may vanish.", "DFT can miss strong correlation in the 5f bands of neptunium, so the real states at the Fermi level may be quite different.", "r²SCAN can give a metal moments that are too large, or that the real one lacks, and can choose the wrong order."], "caution": "The crystal's structure or ground state is in some doubt; see the notes after the results.", "structure": {"origin_choice": 2, "cell": {"a": 4.122, "c": 8.782}, "sites": [["Np", "2c", 0.25, 0.25, 0.3056], ["Sb", "2a", 0.75, 0.25, 0], ["S", "2c", 0.25, 0.25, 0.6283]], "relaxed_in": "r²SCAN", "starting_structure": "a calculated one from the Alexandria database"}, "values": {"band_gap_eV": 0.0}, "ground_state": {"method": "r²SCAN", "program": "dft", "energy_above_hull_meV_per_atom": 0, "band_gap_eV": 0.0, "band_gap_with_spin_orbit_eV": 0.0, "magnetic_order": "antiferromagnetic"}, "notes_on_the_results": {"notes": ["The valence and conduction bands overlap, by at least 0.21 eV.", "The remaining notes are on the crystal's structure and ground state.", "A distortion to a lower symmetry strains the crystal by up to 0.3% and shifts atoms by up to 0.03 Å, which is averaged out in the structure that is given.", "The ground state's bands, in r²SCAN, touch or overlap only slightly, and that functional can close a real gap."]}, "run_times": {"this_property": ["HSE06 single point with band energies, 2 runs (6 atoms, 120 k-points, bands at 8 k-points, spin-polarised): 11 to 13 min each on 16 vCPUs (Intel Xeon).", "PBEsol+U single point, 5 runs (6 atoms, 18 k-points, spin-polarised): 9 to 40 s each on 4 vCPUs (Intel Xeon), summing to 2.0 min.", "PBEsol+U search for the lowest filling of the orbitals (6 atoms, 18 k-points, spin-polarised, light settings): 32 s on 4 vCPUs (Intel Xeon).", "Together these used 6.4 vCPU-hours."]}}